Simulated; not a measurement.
{"formula": "TiAs2O7", "space_group": "C2/c", "property": "dielectric response", "method": {"name": "r²SCAN perturbation theory, at 0 K", "program": "dft", "known_error": "In our tests against measurements, in r²SCAN, electronic permittivities under 5, in transition metals' compounds, were typically 10% off (4 crystals), and static ones under 20 were 4% off (85, mostly measured at room temperature)."}, "notes": ["The indices and the reflectance, at normal incidence, hold well below the gap and above the vibrations, and the polarisability is by Clausius and Mossotti's relation. A single permittivity is a mean over directions, and the single index and the reflectance follow from the mean electronic permittivity. The principal indices are listed lowest first, and the birefringence is their spread.", "Tensors have x along a and y in the plane of a and b, and a Born tensor is that of the atom at its site's listed position, with a row for each direction of the field. An element's sites are numbered in the structure's order.", "The listed frequencies are harmonic, at Γ and transverse, with each degenerate set given once. Stability away from Γ wasn't calculated.", "The remaining notes are on the crystal's structure and ground state.", "In a wide-gap oxide of Ti, V, Nb, Ta, Mo or W, the gap in r²SCAN is typically 0 to 15% below the measured edge of absorption, by our tests."], "structure": {"cell": {"a": 6.903, "b": 7.973, "c": 9.459, "beta": 103.96}, "sites": [["Ti", "4a", 0, 0, 0], ["As", "8f", 0.1945, 0.3664, 0.1988], ["O", "4e", 0, 0.4716, 0.25], ["O", "8f", 0.1059, 0.1817, 0.13], ["O", "8f", 0.1296, 0.1607, 0.6466], ["O", "8f", 0.2408, 0.0086, 0.9228]], "relaxed_in": "r²SCAN", "starting_structure": "a measured one from the Crystallography Open Database"}, "values": {"static_permittivity": 17.1, "electronic_permittivity": 4.0, "ionic_permittivity": 13.1, "refractive_index": 2.0, "principal_refractive_indices": [1.957, 1.97, 2.074], "birefringence": 0.117, "reflectance_below_the_gap": 0.111, "electronic_polarisability_Å3_per_formula_unit": 15.1, "static_permittivity_tensor": [[16.8, 0, 0.7], [0, 13.8, 0], [0.7, 0, 20.6]], "electronic_permittivity_tensor": [[3.88, 0, 0], [0, 3.83, 0], [0, 0, 4.3]], "born_charges_e": [{"site": "Ti", "mean": 6.23, "tensor": [[5.72, -0.04, 0.78], [1.53, 5.93, 0.71], [-0.53, -0.6, 7.04]]}, {"site": "As", "mean": 4.53, "tensor": [[4.74, 0.59, -0.42], [1.2, 4.13, 0.86], [0.31, 0.47, 4.71]]}, {"site": "O1", "mean": -1.91, "tensor": [[-3.27, 0, 0.67], [0, -1.17, 0], [0.45, 0, -1.29]]}, {"site": "O2", "mean": -2.38, "tensor": [[-1.36, -0.83, -0.46], [-0.91, -3.47, -1.61], [-0.47, -1.63, -2.3]]}, {"site": "O3", "mean": -2.2, "tensor": [[-1.65, -0.49, -0.95], [-0.55, -1.65, -1.02], [-1.0, -1.09, -3.29]]}, {"site": "O4", "mean": -2.11, "tensor": [[-2.96, -0.63, 1.1], [-0.86, -1.39, 0.42], [1.21, 0.42, -2.0]]}], "infrared_active_frequencies_cm-1": [100, 135, 152, 161, 172, 220, 241, 242, 246, 262, 279, 281, 283, 304, 340, 366, 405, 408, 419, 441, 496, 506, 584, 768, 800, 816, 826, 828, 911, 942], "permittivity_that_each_adds": [0.79, 0.12, 0.2, 0.38, 0.09, 0.22, 3.7, 1.04, 2.32, 0.03, 0.43, 0.09, 0.15, 0.38, 0.02, 0.5, 0.11, 0.63, 0.14, 0.0, 0.18, 0.1, 0.1, 0.3, 0.49, 0.16, 0.13, 0.2, 0.01, 0.04], "other_optical_frequencies_cm-1": [82, 82, 118, 118, 178, 191, 209, 248, 264, 292, 314, 317, 367, 369, 395, 405, 419, 433, 488, 579, 774, 828, 829, 839, 906, 970, 1009], "highest_polar_longitudinal_frequency_cm-1": 1013}, "ground_state": {"method": "r²SCAN", "program": "dft", "energy_above_hull_meV_per_atom": 0, "magnetic_order": "none"}, "notes_on_the_results": {"notes": ["Of the 13.1 that the ions add to the mean permittivity, 3.70 comes from the vibration at 241 cm⁻¹ (kinetic energy 70% O, 20% Ti and 10% As) and 2.32 from that at 246 cm⁻¹ (73% O, 15% Ti and 12% As). The lowest vibration that adds 0.1 or more is at 100 cm⁻¹ (41% As, 37% O and 22% Ti), and adds 0.79. The polar vibrations' mean frequency, weighted by what each adds and taken over inverse squares, is 223 cm⁻¹.", "The lowest optical vibration's kinetic energy is 83% O and 17% As, and the highest one's 86% O and 14% As.", "The structure's symmetry forbids piezoelectricity."]}, "run_times": {"this_property": ["r²SCAN DFPT Γ-point phonons, permittivity and Born charges with their ground state (20 atoms, 45 k-points, 45-point k-mesh for the density and further k-points of its own for the field's response): 58 s on 16 vCPUs (AMD EPYC)."]}}